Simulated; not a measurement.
{"fragment": "CH3C(CH2)N", "formula": "C3H5N", "face": "NiAl(100)", "about": "Part of a network of reactions for the thermal atomic layer deposition of NiAl on itself. The slab was cut from the crystal at rev-vdW-DF2's lattice (a = 2.881 Å), and is 8.6 Å thick, with its lowest 57% of atoms held and Al outermost. In rev-vdW-DF2 its surface energy is 26% above that of the lowest face that was tried, (110), at chemical potentials midway between those of the film's equilibria with its two neighbouring solids. In rev-vdW-DF2's tests of this slab with Cl, CO and an adatom, a finer k-mesh than the energies' moved an energy of adsorption by up to 0.02 eV (1.4%), a wider cell (where the site was the same) by 0.007 eV (0.4%), and more held layers by 0.03 eV (1.9%), where the percentages are of those energies' mean size.", "method": "Plane-wave PAW DFT. rev-vdW-DF2 made the structures and vibrations, from starts that learned potentials proposed, and r²SCAN+rVV10, optB88-vdW and RPBE are single points on those structures. optB88-vdW is close kin to rev-vdW-DF2, so their agreement shows little, and RPBE has no dispersion, so it binds large fragments too weakly. A star marks what is adsorbed. Each fragment is alone in its cell on a clean face, where a film that grows is crowded and rough. Energies are electronic, with no zero-point energy unless they say so. The slab is Al48Ni36, with its lowest 48 atoms held, in a cell of 1.00 nm² by 25 Å, with a dipole correction. Its k-mesh is 2×2 shifted for structures and 3×3 shifted for energies, which are extrapolated from a Gaussian smearing of 0.2 eV. Each energy had a search for lower electronic states. rev-vdW-DF2's also tested for a magnet, and the other methods have spin only where it found one. Free molecules and solids were relaxed in rev-vdW-DF2 too, in cells and meshes of their own, and each method has one cutoff for them and the slab. Atoms count as bonded within 1.22 times the sum of their covalent radii plus 0.1 Å, and hollows of different stacking aren't told apart. Wavenumbers are with the slab held still, so by the reduced mass the stretch of a bond to one of its atoms is too low, by up to about half where that atom is much the lighter.", "search": "The learned potential PET-MAD relaxed 112 starts, which were made by docking it at random sites. It then tried 64 changes to the lowest. Another learned potential relaxed 144 more starts. DFT relaxed 2 of the proposed structures.", "known_errors": ["Against 9 binding energies of H, O and small molecules on Ru, Rh and Ir, derived from measurements, the mean absolute error was 0.33 eV (29% of the mean size) in rev-vdW-DF2, 0.49 (43%) in r²SCAN+rVV10, 0.33 (29%) in optB88-vdW and 0.29 (25%) in RPBE. In rev-vdW-DF2, all of them were too strong. RPBE's error is mostly that of NH₃ and two alkanes, which it binds too weakly or not at all. In rev-vdW-DF2, 7 differences between them of over 0.2 eV (0.61 on average) were 25% off, and 100% had the right sign. So rev-vdW-DF2 missed our pass mark (0.2 eV and 25%, with differences under 50% off and 85% right in sign). Trends between faces are barely tested. No measured case had a halogen, a precursor or a large ligand, or was on Mo or a compound.", "A random 75 early fragments were searched again, about three times as hard and from another seed. In rev-vdW-DF2 that found a state over 0.1 eV lower (3% of a mean formation energy) in 6 of them, by at most 0.8 eV. The larger ones among them had had about 50 to 65 starts on PET-MAD, where later ones have 112."], "formation_energy_eV": {"reaction": "3 CH4(g) + NH3(g) → CH3C(CH2)N* + 5 H2(g)", "rev-vdW-DF2": 1.1, "r²SCAN+rVV10": 1.4, "optB88-vdW": 0.94, "RPBE": 2.37, "range": "1.43 eV, 98% of their mean size (0.46 eV without RPBE)", "signs": "agree"}, "in_rev-vdW-DF2": {"bonded": "C to 1 Al; N to 2 Al", "bonds_to_the_slab_Å": {"C1–Al(s)": [2.12], "N9–Al(s)": [1.94, 1.95]}, "own_bonds_Å": {"C1–H2": 1.1, "C1–H3": 1.1, "C1–C4": 1.46, "C4–C5": 1.5, "C5–H6": 1.1, "C5–H7": 1.1, "C5–H8": 1.1, "C4–N9": 1.32}, "bader_charge_e": -1.68, "bader_charges_e": {"C1": -0.56, "H2": 0.01, "H3": 0.01, "C4": 0.56, "C5": -0.01, "H6": 0.01, "H7": 0.01, "H8": 0.03, "N9": -1.75}, "work_function_eV": {"clean": 4.22, "with_it": 3.78}, "largest_move_of_a_slab_atom_Å": 0.17, "poses_and_their_eV_above_it_on_the_structures_mesh": [["C to 1 Al; N to 2 Al", 0.0], ["C to 1 Al (×2); N to 2 Al", 0.24]], "structure_Å": "C1 0.00 0.00 2.15; H2 -0.98 -0.50 2.19; H3 0.68 -0.44 2.89; C4 -0.09 1.45 2.18; C5 0.91 2.21 3.02; H6 0.94 3.27 2.77; H7 1.92 1.77 2.94; H8 0.61 2.11 4.08; N9 -0.93 2.11 1.40; Al(s) 0.49 -0.44 0.14; Al(s) -1.95 1.21 0.01; Al(s) -0.42 3.45 0.08"}, "run_times": ["a search for a fragment's poses with the learned potential PET-MAD (93 atoms): 540 s on 16 vCPUs (AMD EPYC).", "relaxations with a learned potential, and not DFT (93 atoms): 19 s on one shared H100.", "rev-vdW-DF2 relaxation of a slab, 3 runs (84 to 93 atoms): 53 to 140 s each on 16 vCPUs (Intel Xeon).", "rev-vdW-DF2 single point on a slab, with a search for lower electronic states, 3 runs (84 to 93 atoms): 25 to 516 s each on 16 vCPUs (AMD EPYC, Intel Xeon).", "r²SCAN+rVV10 single point on a slab, with a search for lower electronic states, 2 runs (84 to 93 atoms): 111 to 214 s each on 16 vCPUs (AMD EPYC, Intel Xeon).", "optB88-vdW single point on a slab, with a search for lower electronic states, 2 runs (84 to 93 atoms): 37 to 49 s each on 16 vCPUs (AMD EPYC).", "RPBE single point on a slab, with a search for lower electronic states, 2 runs (84 to 93 atoms): 37 to 58 s each on 16 vCPUs (Intel Xeon).", "rev-vdW-DF2 force constants of an adsorbate by finite differences in the DFT code, 2 runs (93 atoms): 456 to 559 s each on 16 vCPUs (AMD EPYC, Intel Xeon)."]}